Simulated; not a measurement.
{"formula": "CaTa2O6", "space_group": "C2/m", "property": "phonon spectrum", "method": {"name": "harmonic phonons by finite displacements in r²SCAN", "program": "The DFT code for the forces and phonopy 4.13 for the interpolation, with our own scripts for the force constants and sums", "known_error": "In our tests of r²SCAN on insulators without moments, the highest optical frequency at Γ, without any longitudinal shift, was typically 1.3% from the measured one (91 crystals) and the entropy at 298 K 1.2% (62), with nine in ten within about 6 and 4%, but one soft polar mode was 30% too low."}, "notes": ["The force constants are from frozen waves at 12 distinct wavevectors, on a superlattice that is at least 14 Å across.", "The LO–TO splitting is from Born charges and ε∞ found by perturbation theory with r²SCAN.", "The optical frequencies at Γ are without the shift of the longitudinal modes.", "The sums over the modes are given whether or not the crystal survives to each temperature, and leave out anharmonicity and thermal expansion.", "An instability between the calculated wavevectors could be missed, as could a weak one to a uniform strain.", "The Debye temperature is that of a Debye spectrum with the same mean frequency, and can lie far from the usual one, which rests on the sound waves.", "The dispersion's lines are in the reciprocal axes of the conventional cell, and run from Γ up to the wave that doubles the primitive cell. A point with * is interpolated, which is least sure for the lowest branches, and can make a real mode imaginary. At ζ = 0 the longitudinal modes have their shift for that direction.", "Wavevectors q are in the reciprocal axes of the conventional cell.", "The values leave out spin–orbit coupling.", "The remaining notes are on the crystal's structure and ground state.", "In a wide-gap oxide of Ti, V, Nb, Ta, Mo or W, the gap in r²SCAN is typically 0 to 15% below the measured edge of absorption, by our tests."], "values": {"has_imaginary_modes": false, "highest_frequency_cm-1": 890, "optical_frequencies_at_gamma_cm-1": [118, 135, 141, 162, 186, 207, 217, 238, 262, 268, 289, 303, 305, 307, 394, 476, 482, 504, 559, 697, 711, 738, 817, 863], "highest_longitudinal_frequency_at_gamma_cm-1": 890, "frequencies_at_zone_boundary_cm-1": {"q = (0, 0, 1/2)": [49, 64, 72, 109, 117, 143, 145, 209, 214, 246, 260, 262, 266, 298, 300, 302, 304, 396, 476, 504, 553, 559, 711, 721, 735, 869, 884], "q = (1, 0, 1/2)": [60, 71, 103, 115, 123, 130, 150, 164, 209, 227, 245, 267, 281, 290, 297, 311, 343, 407, 484, 491, 511, 559, 711, 745, 811, 819, 864], "q = (1, 0, 0)": [64, 70, 74, 108, 135, 147, 168, 170, 198, 202, 231, 268, 279, 299, 300, 306, 338, 451, 470, 492, 492, 559, 711, 726, 773, 861, 873], "q = (1/2, 1/2, 0)": [90, 99, 123, 125, 163, 177, 184, 195, 225, 232, 244, 257, 261, 290, 321, 378, 386, 403, 424, 431, 475, 680, 729, 749, 763, 877, 880], "q = (1/2, 1/2, 1/2)": [92, 103, 129, 129, 152, 176, 193, 216, 216, 219, 228, 250, 261, 302, 334, 365, 383, 399, 420, 448, 477, 693, 726, 731, 764, 879, 881]}, "dispersion_cm-1": {"(ζ, 0, 0)": {"ζ = 0": [0, 0, 0, 118, 135, 141, 170, 186, 207, 234, 254, 262, 268, 303, 305, 307, 381, 412, 476, 482, 504, 559, 711, 738, 808, 863, 869], "ζ = 1/2*": [40, 59, 87, 114, 124, 139, 152, 190, 209, 218, 245, 263, 279, 294, 300, 308, 361, 430, 471, 482, 499, 566, 709, 738, 790, 863, 873], "ζ = 1": [64, 70, 74, 108, 135, 147, 168, 170, 198, 202, 231, 268, 279, 299, 300, 306, 338, 451, 470, 492, 492, 559, 711, 726, 773, 861, 873]}, "(0, ζ, 0)": {"ζ = 0": [0, 0, 0, 118, 135, 141, 162, 186, 207, 217, 238, 268, 289, 289, 303, 307, 363, 394, 476, 482, 504, 697, 711, 738, 800, 817, 863], "ζ = 1/2*": [93, 99, 122, 122, 159, 177, 189, 195, 219, 233, 243, 255, 275, 279, 342, 346, 399, 400, 423, 429, 476, 679, 730, 739, 766, 879, 880], "ζ = 1": [64, 70, 74, 108, 135, 147, 168, 170, 198, 202, 231, 268, 279, 299, 300, 306, 338, 451, 470, 492, 492, 559, 711, 726, 773, 861, 873]}, "(0, 0, ζ)": {"ζ = 0": [0, 0, 0, 118, 135, 141, 176, 186, 207, 217, 262, 263, 268, 303, 303, 305, 307, 405, 476, 504, 553, 559, 711, 721, 738, 863, 887], "ζ = 1/4*": [34, 41, 53, 114, 130, 142, 152, 206, 208, 227, 262, 264, 267, 300, 302, 304, 306, 401, 476, 504, 553, 559, 711, 721, 736, 866, 886], "ζ = 1/2": [49, 64, 72, 109, 117, 143, 145, 209, 214, 246, 260, 262, 266, 298, 300, 302, 304, 396, 476, 504, 553, 559, 711, 721, 735, 869, 884]}}, "density_of_states": {"bin_width_cm-1": 50, "percent_of_modes": [1, 7, 10, 11, 14, 11, 5, 7, 4, 7, 1, 1, 1, 2, 7, 3, 1, 7]}, "mean_frequency_cm-1": 370, "mean_frequency_by_element_cm-1": {"Ca": 200, "Ta": 188, "O": 459}, "debye_temperature_of_the_mean_frequency_K": 710, "widest_gap_cm-1": 0, "zero_point_energy_meV_per_atom": 68.8, "vibrational_free_energy_meV_per_atom": {"50 K": 69, "100 K": 67, "200 K": 57, "298 K": 40, "600 K": -48, "1000 K": -219}, "vibrational_entropy_J_per_K_mol_atoms": {"50 K": 1.4, "100 K": 5.2, "200 K": 13.3, "298 K": 20.1, "600 K": 34.9, "1000 K": 46.9}, "isochoric_heat_capacity_J_per_K_mol_atoms": {"50 K": 3.0, "100 K": 8.4, "200 K": 15.2, "298 K": 18.8, "600 K": 22.9, "1000 K": 24.1}, "isochoric_specific_heat_at_298_K_J_per_g_K": 0.339, "mean_on_site_force_constant_N_per_m": {"Ca": 107, "Ta": 635, "O": 251}, "rms_displacement_along_one_axis_at_298_K_Å": {"Ca": 0.089, "Ta": 0.062, "O": 0.088}, "rms_displacement_along_one_axis_at_0_K_Å": {"Ca": 0.05, "Ta": 0.027, "O": 0.057}, "rms_displacement_by_axis_at_298_K_Å": {"Ca": {"a": 0.101, "b": 0.084, "c": 0.078}, "Ta": {"a": 0.062, "b": 0.055, "c": 0.067}, "O": {"a": 0.087, "b": 0.089, "c": 0.089}}}, "structure": {"cell": {"a": 9.976, "b": 3.817, "c": 7.241, "beta": 116.1}, "sites": [["Ca", "2a", 0, 0, 0], ["Ta", "4i", 0.1785, 0, 0.626], ["O", "4i", 0.0158, 0, 0.6862], ["O", "4i", 0.2995, 0, 0.4336], ["O", "4i", 0.3369, 0, 0.8786]], "relaxed_in": "r²SCAN", "starting_structure": "a calculated one from the Alexandria database"}, "ground_state": {"method": "r²SCAN", "program": "dft", "energy_above_hull_meV_per_atom": 46, "magnetic_order": "none"}, "notes_on_the_results": {"notes": ["The zone's boundary is listed only where a wave doubles the cell. The softest mode there has 86% of its kinetic energy on Ta and 14% on O, and moves the atoms mostly along b.", "The spectrum has no gap wider than 6 cm⁻¹.", "The remaining notes are on the crystal's structure and ground state.", "The crystal lies 46 meV per atom above another structure of this formula, a measured one (COD 9012587) in space group Pnma."]}, "run_times": {"this_property": ["r²SCAN single point, 81 runs: from 12 s (9 atoms, 96 k-points) to 29 s (18 atoms, 48 k-points) on 4 vCPUs (AMD EPYC), summing to 27 min.", "r²SCAN single point, 66 runs: from 8 s (27 atoms, 32 k-points) to 23 s (54 atoms, 16 k-points) on 16 vCPUs (AMD EPYC), summing to 19 min.", "r²SCAN DFPT permittivity and Born charges with their ground state (9 atoms, 72 k-points, further k-points of its own for the field's response): 10 s on 16 vCPUs (AMD EPYC).", "phonopy, phonon spectrum and thermal properties from given force constants (9 atoms): 4 s on 4 vCPUs (AMD EPYC).", "phonopy, phonon density of states from given force constants (9 atoms): 3 s on 4 vCPUs (AMD EPYC).", "phonopy, phonon dispersion from given force constants (9 atoms): 2 s on 4 vCPUs (AMD EPYC).", "Together these used 6.8 vCPU-hours."]}}